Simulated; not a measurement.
{"formula": "BaRuO3", "space_group": "P6_3/mmc", "property": "surface energy and work function", "of": {"face": "(0 0 0 1)", "terminations": ["Ru, with BaO3 at 1.10 Å beneath it as cut", "BaO3, with Ru at 1.29 Å beneath it as cut"]}, "method": {"name": "r²SCAN on a slab", "program": "dft", "known_error": "In our r²SCAN tests on four faces of Fe and Ni, work functions were 0.25 to 1.0 eV too low, and Fe's mean surface energy matched measurement; other magnets' are untested."}, "notes": ["The slab was started in the crystal's magnetic order, and no other was tried at the face.", "The surface stress is rough: in our test on one face of a metal, it went from 0.8 to 1.9 N/m with the mesh and the thickness.", "The moments are sizes, for each element's outermost atoms, however deep those lie. Each is within a sphere whose radius is about 0.4 of its atom's shortest bond, so a change in that bond at the face changes the value by that alone.", "The cut breaks 21.0 Ba–O (2.91 to 2.98 Å) and 10.5 Ru–O (2.00 Å) bonds per nm², for the two new faces together.", "The slab's two sides differ, so its energy and stress are their means, and any pair of numbers is in the order of the terminations.", "The slab is bare and stoichiometric. A learned potential (PET-OMat) chose its cut and starting positions, from which r²SCAN relaxed it, with its middle held. A reconstruction may have been missed, and no other thickness was tried.", "The remaining notes are on the crystal's structure and ground state.", "Without a U, r²SCAN can turn an insulating oxide or halide with moments into a metal.", "r²SCAN can give a metal moments that are too large, or that the real one lacks, and can choose the wrong order."], "caution": "The crystal's structure or ground state is in some doubt; see the notes after the results.", "structure": {"cell": {"a": 5.748, "c": 9.54}, "sites": [["Ba", "2a", 0, 0, 0], ["Ba", "2c", "1/3", "2/3", 0.25], ["Ru", "4f", "1/3", "2/3", 0.6152], ["O", "6g", 0.5, 0, 0], ["O", "6h", 0.821, 0.642, 0.25]], "relaxed_in": "r²SCAN", "starting_structure": "a calculated one from the Materials Project", "slab": {"atoms": 40, "thickness_A": 19.1, "surface_cell": {"a": 5.75, "b": 5.75, "gamma": 120.0}}}, "values": {"mean_surface_energy_J_per_m2": 1.23, "work_function_eV": [4.09, 3.58], "mean_tensile_surface_stress_averaged_over_directions_N_per_m": -1.2, "outer_atoms_move_out_from_slab_middle_A": [{"Ru": -0.49}, {"Ba": 0.03, "O": -0.17}], "moment_within_spheres_of_topmost_atoms_μB": [{"Ru": 0.75}, {"Ru": 1.32}], "their_moment_within_spheres_in_the_crystal_μB": [{"Ru": 0.94}, {"Ru": 0.94}]}, "ground_state": {"method": "r²SCAN", "program": "dft", "energy_above_hull_meV_per_atom": 0, "magnetic_order": "antiferromagnetic"}, "notes_on_the_results": {"notes": ["The remaining notes are on the crystal's structure and ground state.", "The Ru ions lie on a symmetry axis and, by a rough count from the net moment, may have their d level partly filled, and no run started from a Jahn–Teller distortion that alternates from ion to ion. So r²SCAN could have missed a gap that needs such a distortion, or an order of the orbitals or charges.", "The ground state leaves out spin–orbit coupling, which is strong on Ru, and can change or remove the moments, and with them the order and any gap."]}, "run_times": {"this_property": ["The learned potential PET-OMat, first guess at the structure, which DFT may not use (20 atoms): 11 s on 4 vCPUs (Intel Xeon).", "The learned potential PET-OMat, screening and relaxations of candidate slabs, 4 runs: from 55 s (at most 96 atoms, 1 face) to 5.2 min (at most 159 atoms, 6 faces) on 16 vCPUs (AMD EPYC), summing to 9.3 min.", "r²SCAN relaxation in a fixed cell, 5 runs (spin-polarised, cell with vacuum): from 7.2 min (40 atoms, 49 k-points, 7 steps) to 1.7 h (60 atoms, 28 k-points, 10 steps) on 16 vCPUs (AMD EPYC), summing to 3.7 h.", "r²SCAN single point, 8 runs (spin-polarised): from 47 s (20 atoms, 700 k-points) to 29 min (60 atoms, 50 k-points, cell with vacuum) on 16 vCPUs (AMD EPYC), summing to 1.7 h.", "Together these used 88 vCPU-hours.", "These runs were for 5 cuts of its faces together."]}}